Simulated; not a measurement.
{"formula": "InAs3", "space_group": "R-3m", "property": "plasma frequency and Fermi velocity", "method": {"name": "r²SCAN", "program": "The DFT code and BoltzTraP2 26.3.1", "known_error": "In our tests on 28 metals, its plasma frequencies missed the measured ones by 13% in the median and were mostly too high, most of all in the magnets Fe and FeSn, at 1.7 and 2.6 times the measured."}, "notes": ["BoltzTraP2 interpolated the bands from 144 irreducible k-points. The sums over the Fermi surface are at 300 K, without spin–orbit coupling. The plasma frequency is Drude's, unscreened. All electrons are taken to have one mean free path λ, which isn't calculated. Correlations that make electrons heavier are left out."], "structure": {"cell": {"a": 7.888, "c": 10.464}, "sites": [["In", "6c", 0, 0, 0.2273], ["As", "18h", 0.1532, 0.8468, 0.5601]], "relaxed_in": "r²SCAN", "starting_structure": "a calculated one from the Alexandria database"}, "values": {"plasma_frequency_eV": 2.6, "rms_fermi_velocity_1e5_m_per_s": 5.51, "resistivity_times_mean_free_path_1e-16_ohm_m2": 46.1, "lowest_plasma_frequency_eV": 2.31, "highest_plasma_frequency_eV": 2.73, "resistivity_times_mean_free_path_along_best_axis_1e-16_ohm_m2": 40.9, "resistivity_times_mean_free_path_along_worst_axis_1e-16_ohm_m2": 61.9}, "ground_state": {"method": "r²SCAN", "program": "dft", "energy_above_hull_meV_per_atom": 74, "magnetic_order": "none"}, "notes_on_the_results": {"notes": ["The plasma frequency is 2.73 eV in the ab plane and 2.31 along c, with a root mean square of 2.60. On their own k-mesh, these sums have 0.20 states per eV and atom at the Fermi level.", "The resistivity times λ is 40.9 × 10⁻¹⁶ Ω m² in the ab plane and 61.9 along c, with a harmonic mean of 46.1."]}, "run_times": {"this_property": ["r²SCAN single point with band energies (8 atoms, 256 k-points, bands at 58 k-points): 15 s on 4 vCPUs (AMD EPYC).", "r²SCAN single point with band energies, 2 runs (8 atoms, 256 k-points): 9 s (bands at 144 k-points) and 15 s (bands at 320 k-points) on 16 vCPUs (AMD EPYC).", "BoltzTraP2, band interpolation and Boltzmann transport, 2 runs (8 atoms, 6 bands): 6 s (144 irreducible k-points) and 7 s (58 irreducible k-points) on 4 vCPUs (AMD EPYC).", "Together these used 8.3 vCPU-minutes."]}}